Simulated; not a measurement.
{"formula": "Ag3PTe4", "space_group": "Pmn2_1", "property": "band gap under pressure", "method": {"name": "r²SCAN+rVV10, from cells of slightly less and more volume with the shape and atoms relaxed, at 0 K", "program": "dft", "known_error": "In our tests of r²SCAN on nine mostly stiff crystals without moments, the gap's dE/d ln V was on average 1.0 eV from the measured one and its dE/dP 7 meV per GPa, though a soft crystal's error per GPa can be many times that."}, "notes": ["The remaining notes are on the crystal's structure and ground state.", "The ground state's two gaps alone don't show whether spin–orbit coupling has inverted the bands.", "r²SCAN+rVV10 puts Cu's and Ag's filled d levels too high, so such a compound's gap is typically 0.6 to 1.1 eV too narrow, and can close.", "With spin–orbit coupling a gap in r²SCAN+rVV10 is usually too narrow, unless the bands are inverted, so it needn't be nearer the real one than the gap without."], "caution": "Some of these results are doubtful; see the notes after them.", "structure": {"cell": {"a": 8.651, "b": 7.583, "c": 7.243}, "sites": [["Ag", "2a", 0, 0.1494, 0], ["Ag", "4b", 0.2335, 0.3052, 0.4507], ["P", "2a", 0, 0.819, 0.4723], ["Te", "2a", 0, 0.1173, 0.6102], ["Te", "2a", 0, 0.8065, 0.1286], ["Te", "4b", 0.2344, 0.6547, 0.5783]], "relaxed_in": "r²SCAN+rVV10", "starting_structure": "a calculated one from the Open Quantum Materials Database"}, "values": {"gap_slope_with_pressure_meV_per_GPa": 40.5, "gap_slope_with_log_volume_eV": -1.66, "least_direct_gap_slope_with_log_volume_eV": -1.66, "hydrostatic_bulk_modulus_GPa": 41.0}, "ground_state": {"method": "r²SCAN+rVV10", "program": "dft", "energy_above_hull_meV_per_atom": 83, "band_gap_eV": 0.17, "band_gap_with_spin_orbit_eV": 0.06, "magnetic_order": "none"}, "notes_on_the_results": {"notes": ["With 1% less and more volume (steps of 0.01 in ln V), and the shape and atoms relaxed, the pressure changes by +0.41 and −0.41 GPa, which is a bulk modulus of 41.0 GPa. Each 1% of volume changes a by 0.43%, b by 0.24% and c by 0.34%.", "The r²SCAN+rVV10 gap changes by +18 meV when squeezed and by −15 meV when stretched, so dE/d ln V is −1.66 eV and dE/dP is 40.5 meV per GPa.", "The gap stays direct, so the least direct gap has nearly the same slope.", "Spin–orbit coupling more than halves the gap in r²SCAN+rVV10, so these values, which leave it out, may be far off."]}, "run_times": {"this_property": ["r²SCAN+rVV10 relaxation in a fixed cell, 8 runs (16 atoms, 96 k-points): from 20 s (1 step) to 55 s (5 steps) on 16 vCPUs (AMD EPYC), summing to 5.3 min.", "r²SCAN+rVV10 single point with band energies, 3 runs (16 atoms, bands at 74 k-points): from 26 s (48 k-points) to 30 s (54 k-points) on 16 vCPUs (AMD EPYC), summing to 85 s.", "Together these used 1.8 vCPU-hours."]}}